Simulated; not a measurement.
{"formula": "Ba2CuAu3", "space_group": "Fmmm", "property": "Bader charges", "method": {"name": "r²SCAN, with Bader's analysis of the density", "program": "our DFT code", "known_error": "In our tests on over 100 crystals, our DFT code's and VASP's mean charges of an element differed by 0.01 e in the median, and by about 0.3 e at most, in perchlorates, where our DFT code's match a calculation with all the electrons."}, "notes": ["A Bader charge is not an oxidation state: in a salt it's usually smaller, and in an alloy it also counts how the atoms share the space.", "Our own script averages the atoms' charges, and gives any maximum of the density on a bond between two like atoms of a non-metal or metalloid to those atoms.", "Electrons between the atoms, as in an electride, count as an atom's unless the density has a maximum there.", "The values leave out spin–orbit coupling."], "structure": {"cell": {"a": 8.605, "b": 9.407, "c": 16.31}, "sites": [["Ba", "8f", 0.25, 0.25, 0.25], ["Ba", "8g", 0.2456, 0, 0], ["Cu", "8i", 0, 0, 0.3333], ["Au", "8i", 0, 0, 0.1747], ["Au", "16m", 0, 0.2364, 0.413]], "relaxed_in": "r²SCAN", "starting_structure": "a calculated one from the Alexandria database"}, "values": {"mean_charges_e": {"Ba": 1.34, "Cu": -0.18, "Au": -0.83}, "mean_basin_volumes_Å3": {"Ba": 26.7, "Cu": 20.3, "Au": 30.5}}, "ground_state": {"method": "r²SCAN", "program": "our DFT code", "energy_above_hull_meV_per_atom": 16, "magnetic_order": "none"}, "repeats": [{"of": "Bader's analysis", "report": ["The program critic2 divided VASP's r²SCAN density of our DFT code's structure among the atoms by Bader's method.", "Bader charges, in e, as each element's mean: Ba +1.34, Cu −0.18 and Au −0.83."]}], "run_times": {"this_property": ["Our DFT code, r²SCAN single point with Bader charges (12 atoms, 252 k-points): 61 s on 4 vCPUs (AMD EPYC)."]}}